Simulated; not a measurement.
{"formula": "La3ZnGaSe7", "space_group": "P6_3", "property": "point defect", "of": {"defect": "Se vacancy", "site": ["Se", "6c", 0.0934, 0.5736, 0.7328]}, "method": {"name": "r²SCAN+rVV10 supercell at one k-point, searched from several starting structures in PBEsol, corrected for its size, and set against HSE06's band edges", "program": "VASP 6.6.1, with our DFT code for the band edges and the permittivity, and pydefect 0.10.1 for the correction", "known_error": "Seven anion vacancies' levels were 0.6 eV from measured ones on average; formation energies were 0.5 eV off for Schottky and Frenkel pairs, nearly all in halides, and a like calculation of neutral oxygen vacancies was 0.8 eV off."}, "notes": ["The remaining notes are on the crystal's structure and ground state.", "The gap in r²SCAN+rVV10 is typically 20 to 30% too narrow, by our tests."], "caution": "Some of these results are doubtful; see the notes after them.", "values": {"host_band_gap_eV": 2.45, "stable_charges": [2, 0], "further_charges_may_be_stable": true, "transition_levels": [{"charges": "+2/0", "above_valence_band_eV": 0.91, "below_conduction_band_eV": 1.54}], "formation_energy_with_fermi_level_at_valence_band_top_eV": {"+2": -0.07, "+1": 0.99, "0": 1.76}, "formation_energy_with_fermi_level_in_mid_gap_eV": 1.76, "growth_for_these_energies": {"favours_the_defect": "most", "chemical_potentials_from_elements_at_0_K_eV": {"Se": -1.03}, "in_equilibrium_with": ["solid La₂Se₃ (structure by analogy)", "solid ZnSe from the Materials Project", "solid GaSe from the Materials Project"]}, "opposite_growth": {"chemical_potentials_from_elements_at_0_K_eV": {"Se": -0.49}, "in_equilibrium_with": ["solid ZnSe from the Materials Project", "solid ZnGa₂Se₄ from the Materials Project", "solid La₁₀Se₁₉ from the Materials Project"], "adds_to_formation_energy_eV": 0.54}, "capture_of_a_carrier": {"charge_before": 2, "captures": "electron", "zero_phonon_line_eV": 1.39, "relaxation_energy_eV": 0.84, "mean_phonon_energy_meV": 6, "huang_rhys_factor": 151.4, "classical_barrier_to_nonradiative_capture_eV": 0.09, "emission_peak_if_radiative_eV": 0.56, "emission_width_at_300_K_eV": 0.49}}, "structure": {"cell": {"a": 10.616, "c": 6.366}, "sites": [["La", "6c", 0.1458, 0.3744, 0], ["Zn", "2a", 0, 0, 0.4359], ["Ga", "2b", "1/3", "2/3", 0.5872], ["Se", "2b", "1/3", "2/3", 0.2146], ["Se", "6c", 0.0934, 0.5736, 0.7328], ["Se", "6c", 0.1007, 0.2547, 0.4677]], "relaxed_in": "r²SCAN+rVV10", "starting_structure": "a guess, made by putting other elements into another crystal's structure, and relaxing or resizing it with learned potentials"}, "ground_state": {"method": "r²SCAN+rVV10", "program": "our DFT code", "energy_above_hull_meV_per_atom": 0, "magnetic_order": "none"}, "notes_on_the_results": {"notes": ["Charges from +2 to 0 were calculated, in a supercell of 48 atoms whose images lie 10.6 Å apart. There, at one mean-value k-point, away from Γ, VASP relaxed seven defect structures with PBEsol, and then, with r²SCAN+rVV10, the best at each charge that the defect held. A relaxation stops, often at its first step in the second functional, once it is predicted to gain under 4 meV more in the first or 8 meV in the second, and that gain is counted. One that runs out of steps may have up to 50 meV left. The size correction (after Kumagai and Oba) uses a static permittivity of 15.5 to 16.6 by axis. Of three sites it is on the one that is lowest at a charge of +2, by 0.64 and 0.72 eV in PBEsol. Its other charges were started only there, and on another site its levels may differ.", "Aligned by the mean electrostatic potential, HSE06's valence-band top lies 0.23 eV below r²SCAN+rVV10's, and its conduction-band bottom 0.21 eV above r²SCAN+rVV10's, whose gap is 2.01 eV with the supercell's settings. Unless it is said below, a deep level stays put while those edges move, so its depth changes by that edge's shift.", "The level (+2/0) takes more than one electron at once (negative U), and there the charge +1 lies 0.15 eV higher.", "At a charge of +2, its nearest Ga (at first 2.41 Å away) moves about 0.9 Å outwards. At a charge of 0, its nearest Ga (at first 2.41 Å away) moves about 0.55 Å inwards.", "At a charge of +2 the defect can capture an electron from the conduction-band bottom, which frees 1.39 eV. The atoms then move, by 8.7 amu^½ Å in mass-weighted distance, and give 0.84 eV to phonons, so the emission peaks at 0.56 eV. Of that relaxation, 0.11 eV is the correction for the cell's size, mostly for the ions' polarisation beyond it. The motion and its forces are only those within the cell. By the forces that set off that motion, the phonons' mean energy is 6 meV, and so the Huang–Rhys factor is 151. That makes the band 0.16 eV wide at half its height in the cold, and 0.49 eV at 300 K. The two states' parabolas cross 0.09 eV up, which is the classical barrier to capture without light. Any error in HSE06's gap passes into these energies. This capture is at the level (+2/+1), 1.06 eV above the valence-band top and 1.39 eV below the conduction-band bottom. That isn't among the levels above, since the state at a charge of +1 misses being stable by 0.15 eV where it comes nearest. In that state, with one unpaired electron and 39% of the atoms' spin on one Ga, its nearest Ga (at first 2.41 Å away) moves about 0.05 Å inwards. Stiff modes rule the phonons' mean energy, so the Huang–Rhys factor is a lower bound. In our tests in GaN, this method's emission peaks were 0.15 to 0.9 eV too low.", "Much of the conduction-band bottom lies on La, whose 4f levels r²SCAN+rVV10 misplaces, so the defect's levels are less sure than usual. No run was made at a negative charge, since the search stops where PBEsol shows no level of the defect's own for more electrons, so such a state isn't ruled out.", "A separate search, for the crystal's doping limits, found this defect lower, with a formation energy at the valence-band top of 5.69 eV at a charge of −2, though perhaps on another site. So a stable charge or a level may be missing or wrong here.", "With the Fermi level less than 0.03 eV above the valence-band top its energy is below zero, so it would form until it had pushed the Fermi level back.", "HSE06 often makes so wide a gap too narrow, by a few tenths of an eV or, in the widest, by over 2 eV, so levels may lie further from one edge or both than is given, and one just inside the true gap may be missed. The edges' error also passes into the formation energies of charged states, and of those with a shallow or localised carrier."]}, "run_times": {"this_property": ["Our DFT code, r²SCAN single point (24 atoms, 36 k-points): 31 s on 4 vCPUs (AMD EPYC).", "Our DFT code, r²SCAN single point (24 atoms, 96 k-points): 16 s on 16 vCPUs (AMD EPYC).", "Our DFT code, r²SCAN single point with band energies, 2 runs (24 atoms, 36 k-points): 29 s (bands at 37 k-points) and 53 s (bands at 55 k-points) on 16 vCPUs (AMD EPYC).", "Our DFT code, r²SCAN single point with band energies, 2 runs (24 atoms): 40 s (36 k-points, bands at 6 k-points) and 63 s (45 k-points, bands at 4 k-points) on 4 vCPUs.", "Our DFT code, HSE06 single point with band energies (24 atoms, 36 k-points, bands at 3 k-points): 8.3 min on 32 vCPUs (Intel Xeon).", "Our DFT code, r²SCAN DFPT Γ-point phonons, permittivity and Born charges with their ground state (24 atoms, 45 k-points, further k-points of its own for the field's response): 7.8 min on 16 vCPUs (Intel Xeon).", "pydefect, finite-size charge corrections, 10 runs: 2 to 4 s each on 4 vCPUs, summing to 29 s.", "Its runs, timed or not, include those on the perfect crystal, and any on an element, but not those behind its hull of competing phases."]}}